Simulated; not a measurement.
{"formula": "FeTe2", "space_group": "Pnnm", "property": "lattice thermal conductivity", "of": {"temperature_K": 300}, "method": {"name": "the phonons' Boltzmann equation with three-phonon, four-phonon and isotope scattering, and wave-like tunnelling between branches, on forces from r²SCAN", "program": "The DFT code, phono3py 4.13 and FourPhonon 1.3, with our own scripts for the force constants", "known_error": "In our test of r²SCAN near 300 K on 44 crystals that are bonded in three dimensions, it lay typically 13% above single crystals' measured values and 50% above polycrystals', and one in ten was off by a factor of 2."}, "notes": ["The conductivity is a mean over directions, for the perfect lattice as it is at 0 K, whether or not that survives to this temperature.", "The force constants were fitted to the forces in 156 randomly displaced supercells, with Born charges found by perturbation theory with r²SCAN.", "The strongest bonds set the cubic forces' share, which says little of a loosely held atom.", "The carriers' medians are weighted by the heat that each mode carries, and that of the free path needn't be the product of the other two. These medians follow whichever modes still carry the heat, so more scattering can raise them.", "Branches are counted from the lowest at each wavevector.", "The phonons' mesh has 2,431 wavevectors, and a listed mode's share of the heat is that of all its equivalent wavevectors together. The modes nearest Γ also stand for the longer waves that the mesh misses, so their shares, and those of the lowest frequencies, depend on the mesh.", "The grains' walls are taken to scatter every phonon. The values by axis within one grain have the bulk crystal's tunnelling.", "Wavevectors q are in the reciprocal axes of the conventional cell.", "The values leave out spin–orbit coupling."], "caution": "The crystal's structure or ground state is in some doubt; see the notes after the results.", "values": {"conductivity_W_per_m_K": 18, "conductivity_by_axis_W_per_m_K": {"a": 19, "b": 18, "c": 18}, "isotopically_pure_conductivity_W_per_m_K": 20, "conductivity_in_100_nm_grains_W_per_m_K": 9.9, "conductivity_by_axis_within_one_100_nm_grain_W_per_m_K": {"a": 10, "b": 9.3, "c": 10}, "frequency_below_which_heat_is_carried_in_100_nm_grains_cm-1": {"50%": 88, "90%": 156}, "percent_of_heat_by_the_lowest_three_branches_in_100_nm_grains": 67, "lattice_thermal_diffusivity_mm2_per_s": 10, "isochoric_heat_capacity_MJ_per_m3_K": 1.83, "heat_carriers": {"median_free_path_nm": 90, "median_speed_km_per_s": 2.6, "median_lifetime_ps": 33, "percent_of_heat_capacity_that_carries_half_the_heat": 2.8}, "frequency_below_which_heat_is_carried_cm-1": {"50%": 72, "90%": 141}, "percent_of_heat_by_frequency_cm-1": {"0 to 20": 4, "20 to 40": 16, "40 to 60": 18, "60 to 80": 21, "80 to 100": 18, "100 to 120": 7, "120 to 140": 6, "140 to 160": 5, "160 to 180": 3, "over 180": 2}, "percent_of_heat_by_branch": {"1": 32, "2": 23, "3": 25, "4": 5, "5": 3, "6": 2, "7 to 18": 11}, "modes_that_carry_the_most_heat": [{"branch": 3, "at": "q = (1/13, 0, 0)", "equivalent_wavevectors": 2, "frequency_cm-1": 24, "speed_km_per_s": 4.8, "lifetime_ps": 350, "percent_of_heat": 2.2}, {"branch": 3, "at": "q = (0, 1/11, 1/17)", "equivalent_wavevectors": 4, "frequency_cm-1": 33, "speed_km_per_s": 4.7, "lifetime_ps": 110, "percent_of_heat": 1.2}, {"branch": 3, "at": "q = (1/13, 1/11, 1/17)", "equivalent_wavevectors": 8, "frequency_cm-1": 43, "speed_km_per_s": 4.9, "lifetime_ps": 58, "percent_of_heat": 1.2}, {"branch": 3, "at": "q = (0, 0, 1/17)", "equivalent_wavevectors": 2, "frequency_cm-1": 25, "speed_km_per_s": 4.8, "lifetime_ps": 170, "percent_of_heat": 1.2}, {"branch": 1, "at": "q = (1/13, 1/11, 1/17)", "equivalent_wavevectors": 8, "frequency_cm-1": 24, "speed_km_per_s": 2.9, "lifetime_ps": 160, "percent_of_heat": 1.1}, {"branch": 1, "at": "q = (1/13, 0, 1/17)", "equivalent_wavevectors": 4, "frequency_cm-1": 19, "speed_km_per_s": 2.7, "lifetime_ps": 250, "percent_of_heat": 0.9}, {"branch": 3, "at": "q = (1/13, 0, 1/17)", "equivalent_wavevectors": 4, "frequency_cm-1": 36, "speed_km_per_s": 5.0, "lifetime_ps": 67, "percent_of_heat": 0.8}, {"branch": 1, "at": "q = (0, 1/11, 0)", "equivalent_wavevectors": 2, "frequency_cm-1": 13, "speed_km_per_s": 2.7, "lifetime_ps": 400, "percent_of_heat": 0.8}], "heat_capacity_weighted_anharmonic_linewidth_percent_of_frequency": 0.43, "cubic_forces_at_classical_thermal_displacements_percent_of_harmonic": 12, "four_phonon_percent_of_heat_carrying_phonons_scattering": 3, "tunnelling_percent_of_conductivity": 0}, "measured": ["Measured: thermal conductivity 3.36 W/(m K) (polycrystal, 300 K, measured total)."], "structure": {"cell": {"a": 5.246, "b": 6.246, "c": 3.88}, "sites": [["Fe", "2a", 0, 0, 0], ["Te", "4g", 0.2241, 0.363, 0]], "relaxed_in": "r²SCAN", "starting_structure": "a calculated one from the Materials Project"}, "ground_state": {"method": "r²SCAN", "program": "dft", "energy_above_hull_meV_per_atom": 25, "magnetic_order": "none"}, "notes_on_the_results": {"notes": ["The conductivity would be 3% higher without four-phonon scattering, and 3% lower in the relaxation-time approximation.", "Our own correction for the longest sound waves, which phono3py's mesh samples poorly, gives 6% of the conductivity.", "By the fitted force constants, the lowest optical mode at Γ is 116 cm⁻¹, moving the atoms mostly along c, with 82% of its kinetic energy on Te and 18% on Fe; and the lowest mode of the waves that double the cell, at q = (0, 1/2, 0), is 71 cm⁻¹, moving the atoms mostly along c, with 82% of its kinetic energy on Te and 18% on Fe.", "A separate calculation of its harmonic spectrum, by frozen waves, found no imaginary mode at its own wavevectors.", "The remaining notes are on the crystal's structure and ground state.", "In r²SCAN, a gap as narrow as this crystal's is often half the real one, or less."]}, "run_times": {"this_property": ["Drawing of randomly displaced supercells: 1 s on 4 vCPUs (Intel Xeon).", "r²SCAN single point, 142 runs: from 15 s (24 atoms, 2×2×2 k-mesh) to 55 s (24 atoms, 20 k-points) on 4 vCPUs (AMD EPYC), summing to 67 min.", "r²SCAN single point, 18 runs: from 11 s (30 atoms, 15 k-points) to 28 s (30 atoms, 3×3×3 k-mesh) on 16 vCPUs (AMD EPYC), summing to 4.5 min.", "r²SCAN DFPT permittivity and Born charges with their ground state (6 atoms, 200 k-points, further k-points of its own for the field's response): 18 s on 16 vCPUs (AMD EPYC).", "phono3py and FourPhonon, phonon Boltzmann transport with three-phonon scattering and randomly sampled four-phonon processes, after a fit of force constants to given forces (6 atoms, 2,431 three-phonon q-points): 4.8 min on 16 vCPUs (Intel Xeon).", "Together these used 7.0 vCPU-hours."]}}